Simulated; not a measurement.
{"formula": "NaYbS2", "space_group": "R-3m", "property": "relaxed structure and ground state", "method": {"name": "r²SCANh", "program": "dft", "in_general": "The crystal is relaxed with density functional theory in a plane-wave PAW code, using r²SCANh, a hybrid of r²SCAN with a tenth of exact exchange, with spin. DFT starts from a learned potential's guess (PET-MAD or PET-OMat) where that lies near the starting structure, and from the starting structure too where the guess goes far. A few collinear magnetic orders are tried wherever a moment survives, and the relaxation keeps the starting symmetry unless such an order lowers it. All this is at 0 K, for perfectly ordered crystals, without zero-point energy, spin–orbit coupling, a Hubbard U or long-range dispersion forces. Here r²SCAN relaxes each crystal first and searches its magnetic orders. r²SCANh then relaxes it again on a coarser k-mesh, and its energy is corrected to the usual mesh by the change that r²SCAN shows between the two. That leaves an error of about 2 meV per atom in an insulator, and up to 20 in a metal. Where both functionals give a crystal no moments and a gap of over 0.15 eV, and r²SCAN shows that the coarser mesh displaces its structure, that is corrected in the same way."}, "notes": ["Yb's 4f electrons are in the valence. Functionals often place such levels poorly, and we haven't tested r²SCANh on them."], "caution": "Some of these results are doubtful; see the notes after them.", "values": {"volume_Å3_per_atom": 21.84, "density_g_per_cm3": 4.95, "formation_energy_eV_per_atom": -1.996, "band_gap_eV": 1.12, "least_direct_gap_eV": 1.12, "magnetic_order": "antiferromagnetic", "net_spin_moment_μB_per_formula_unit": 0.0, "largest_atomic_spin_moment_μB": 0.92}, "structure": {"cell": {"a": 3.925, "c": 19.641}, "sites": [["Na", "3a", 0, 0, 0], ["Yb", "3b", 0, 0, 0.5], ["S", "6c", 0, 0, 0.2414]], "relaxed_in": "r²SCANh", "starting_structure": "a measured one from the Crystallography Open Database", "before_relaxation": {"space_group": "R-3m", "cell": {"a": 3.901, "c": 19.736}, "sites": [["Na", "3a", 0, 0, 0], ["Yb", "3b", 0, 0, 0.5], ["S", "6c", 0, 0, 0.2428]]}}, "measured": ["Measured at 293 K: a = 3.901 Å and c = 19.736 Å (Schleid and Lissner, European Journal of Solid State and Inorganic Chemistry 30, 829, 1993; COD 4030532). The relaxed volume is 0.8% larger. In the measured cell, the relaxed fractional coordinates put every atom within 0.03 Å of its measured place."], "notes_on_the_results": {"notes": ["Relaxed NaYbS₂: space group R-3m, 4 atoms in the primitive cell, 21.84 Å³ per atom, 4.95 g/cm³", "Neighbours: Na has 6 S at 2.90 Å [NaS₆ octahedron, angles 85 to 95°]. Yb has 6 S at 2.70 Å [YbS₆ octahedron, angles 87 to 93°]. S has 3 Yb at 2.70 Å and 3 Na at 2.90 Å. The shortest Na–Na distance is 3.93 Å, Yb–Yb 3.93 Å and Na–Yb 3.98 Å.", "Formation energy: −1.996 eV per atom, from bcc Na (space group Im-3m), fcc Yb (space group Fm-3m) and orthorhombic S₈ (space group Fddd).", "Magnetism: antiferromagnetic, with no net moment. Spins are opposed in 2/3 of the Yb–Yb pairs at 3.93 Å. The spins form (110) layers 2.0 Å apart, two up and two down. The moments within atomic spheres, whose radii are about 0.4 of each atom's shortest bond and so grow with it, are Yb ±0.92 μB. r²SCAN searched the magnetic orders from 11 collinear starts, and its best with opposed spins was then relaxed in r²SCANh, as were parallel spins. In r²SCANh it lies 4.2 meV per Yb below them. r²SCAN ranked the orders without a gap, which changes the couplings, so an order that wasn't tried in r²SCANh may lie lower. In r²SCAN itself, the best order with opposed spins lies 8.4 meV per Yb below parallel spins.", "r²SCANh began from r²SCAN's result, and ran on a coarser k-mesh. r²SCAN makes this crystal a metal, unlike r²SCANh, so it can't correct the energy for that mesh, which may leave it off by a few meV per atom.", "r²SCAN had relaxed the crystal to 21.99 Å³ per atom.", "Band gap (r²SCANh): 1.12 eV, direct. That is in the zone of the magnetic cell, which is 4 times as large as the crystal's primitive cell and folds its bands. On this structure r²SCAN has no gap."]}, "run_times": {"this_calculation": ["r²SCAN single point, 14 runs: from 6 s (4 atoms, 392 k-points, light settings) to 1.9 min (8 atoms, 196 k-points, spin-polarised, light settings) on 4 vCPUs, summing to 8.1 min.", "r²SCAN single point, 7 runs (spin-polarised): from 21 s (16 atoms, 64 k-points) to 3.2 min (16 atoms, 784 k-points) on 16 vCPUs, summing to 7.8 min.", "r²SCAN relaxation, 5 runs (spin-polarised): from 48 s (4 atoms, 500 k-points, 7 steps) to 6.7 min (16 atoms, 784 k-points, 4 steps) on 16 vCPUs (AMD EPYC), summing to 13 min.", "r²SCANh single point (16 atoms, 64 k-points, spin-polarised): 14 min on 32 vCPUs (Intel Xeon).", "r²SCANh single point, 2 runs (spin-polarised): 2.6 min (4 atoms, 256 k-points) and 24 min (16 atoms, 48 k-points) on 16 vCPUs.", "r²SCANh relaxation (16 atoms, 64 k-points, spin-polarised, 4 steps): 28 min on 32 vCPUs (Intel Xeon).", "r²SCANh relaxation (4 atoms, 256 k-points, spin-polarised, 5 steps): 4.6 min on 16 vCPUs (Intel Xeon).", "r²SCAN single point with band energies (16 atoms, 280 k-points, bands at 176 k-points, spin-polarised): 2.1 min on 16 vCPUs (Intel Xeon).", "r²SCANh single point with band energies (16 atoms, 48 k-points, bands at 4 k-points, spin-polarised): 21 min on 16 vCPUs (Intel Xeon).", "Together these used 43 vCPU-hours."]}}